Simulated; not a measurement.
{"material": "amorphous Hf₅₁La₄₉ oxide", "family": "amorphous high-κ oxides", "design": {"base": "La", "second": "Hf", "second_percent": 51, "third": null, "third_percent": 0, "fourth": null, "fourth_percent": 0, "nitrogen": 0}, "nominal_atomic_percent": {"Hf": 18.51, "La": 17.79, "O": 63.7}, "method": "One cell of this glass, which learned potentials quenched from the melt and DFT then relaxed. One cell's values scatter about the glass's. Springs kept the hot anions from pairing. So fast a quench leaves more disorder than a real glass has, and the composition may really crystallise or unmix. VASP then calculated the cells in r²SCAN+rVV10 at one k-point, without spin. A cell counts as relaxed if no force is over 0.15 eV/Å. A learned potential proposes how the ions follow a strain or a field, and directions in which it slides are pinned. That can leave one cell's modulus a fifth too high. The moduli are Voigt's averages, an upper bound. Neighbours are counted within 1.32 times the cation's usual distance to its three nearest anions, and their means are over the cations. The mean bond length averages each kind of bond's median. The formation energy is from the elements' crystals and molecules, whose runs had their own cutoff and k-meshes, with no correction. The electrons' responses are plain r²SCAN's. The spectrum is of independent electrons on a finer mesh, with the empty bands raised by HSE06's shift. Tauc's line is fitted where α is 30,000 to 200,000 per cm, and no gap is given where it ends well below the cells' lowest transitions. The index is at 633 nm, from ε∞ in a finite field, with that spectrum's dispersion.", "check_against_measurements": {"summary": "Against measurements on dense films and bulk glasses of oxides and oxynitrides, this method's mean error, and its root-mean-square error in a change, were: density 1% low and 5% (45 cases); Young's modulus 18% low and 21% (29 cases); index 1% high and 3% (34 cases); dielectric constant κ 3% low and 37% (76 cases); Tauc gap 13% low and 23% (31 cases, and 1 with no value). Over amorphous materials of all sorts, they were 1% high and 2% for 50 bond lengths, and 1% high and 13% for 53 coordination numbers. No formation energy or thermal conductivity was compared.", "properties": {"density": {"bar": "met", "least_change_taken_as_resolved": "12%"}, "Young's modulus": {"bar": "missed, with an error in a change of 21% (23% among films), against a bar of 11% and 64% for predicting no change", "least_change_taken_as_resolved": "26%"}, "refractive index": {"bar": "missed, with an error in a change of 4.1% among films, against a bar of 3.5% and 19% for predicting no change", "least_change_taken_as_resolved": "7%"}, "dielectric constant κ": {"bar": "missed, with an error in a change of 37% (45% among films), against a bar of 15% and 90% for predicting no change", "least_change_taken_as_resolved": "57%"}, "Tauc gap": {"bar": "missed, with an error in a change of 23%, against a bar of 9% and 39% for predicting no change", "least_change_taken_as_resolved": "26%"}, "mean bond length": {"bar": "missed, with an error in a change of 2.7% among films, against a bar of 2% and 22% for predicting no change", "least_change_taken_as_resolved": "4%"}, "mean coordination number": {"bar": "missed, with an error in a change of 13% (15% among films), against a bar of 10% and 69% for predicting no change", "least_change_taken_as_resolved": "17%"}}}, "known_limit": "In the comparison with measurements, five of nine films with much La or Zr had a calculated κ of 1.6 to 1.8 times the measured one, though two of LaLuO₃ had a third too little. So a rise in κ that comes from adding either may not be real.", "atoms_in_the_cell": {"Hf": 19, "La": 18, "O": 65}, "density_g_per_cm3": 7.619, "youngs_modulus_gpa": 77.768, "mean_coordination": 6.514, "mean_bond_length_angstrom": 2.302, "formation_energy_ev_per_atom": -3.75, "static_dielectric_constant": 24.689, "refractive_index": 2.051, "tauc_gap_ev": 5.477, "bulk_modulus_gpa": 86.007, "shear_modulus_gpa": 28.818, "electronic_dielectric_constant": 4.088, "hse06_gap_between_levels_at_gamma_ev": 5.155, "failures": [], "structure_from_the_learned_potential": {"cubic_cell_side_angstrom": 11.515, "positions_angstrom": {"Hf": [[5.472, 11.167, 1.681], [10.415, 2.282, 11.289], [0.388, 8.115, 6.523], [9.049, 6.213, 5.17], [1.339, 1.831, 6.696], [3.838, 7.977, 1.455], [7.812, 0.021, 4.05], [3.84, 4.727, 3.107], [6.559, 11.352, 7.368], [4.983, 2.784, 7.99], [3.12, 0.164, 9.499], [0.694, 4.913, 4.427], [1.69, 8.571, 9.623], [6.111, 5.916, 7.416], [9.958, 7.921, 10.96], [2.482, 10.413, 4.073], [7.03, 7.249, 1.755], [1.648, 3.171, 9.894], [3.662, 2.238, 1.174]], "La": [[7.791, 4.79, 10.362], [2.676, 5.345, 7.093], [4.374, 5.176, 10.696], [8.734, 2.756, 6.795], [10.69, 11.246, 8.796], [10.844, 5.233, 8.601], [9.813, 4.9, 2.07], [11.126, 1.166, 3.85], [7.065, 1.422, 10.424], [6.016, 8.923, 10.253], [10.581, 8.593, 3.147], [4.293, 1.669, 4.702], [6.916, 3.323, 2.596], [8.984, 10.677, 0.768], [1.188, 5.84, 0.447], [6.296, 8.488, 4.823], [3.783, 9.101, 7.023], [1.324, 10.865, 0.973]], "O": [[5.518, 1.52, 0.83], [4.568, 9.711, 0.673], [3.031, 2.924, 2.975], [6.303, 6.539, 9.262], [9.253, 3.455, 9.182], [3.329, 2.315, 9.23], [10.986, 1.126, 6.761], [8.108, 0.633, 8.191], [0.55, 4.474, 2.503], [6.732, 3.977, 7.351], [2.548, 9.079, 2.529], [4.915, 4.006, 1.412], [0.108, 9.165, 8.144], [11.382, 4.088, 10.959], [0.219, 7.283, 10.182], [3.627, 9.665, 9.305], [7.364, 10.543, 5.665], [6.006, 9.487, 7.862], [8.48, 4.668, 3.981], [2.634, 7.788, 11.271], [4.504, 4.798, 8.244], [0.602, 10.687, 3.269], [2.127, 5.19, 9.659], [3.606, 0.27, 2.518], [5.32, 7.486, 2.914], [4.676, 6.987, 6.459], [6.279, 1.102, 3.301], [1.325, 10.472, 10.186], [8.64, 3.028, 0.604], [3.139, 6.079, 1.741], [8.838, 1.673, 4.531], [2.09, 0.294, 7.825], [7.554, 5.445, 1.264], [0.485, 3.11, 5.152], [7.394, 6.858, 6.139], [5.872, 3.358, 9.924], [3.422, 2.834, 6.583], [9.445, 10.809, 3.189], [9.455, 9.615, 10.081], [2.002, 0.736, 4.997], [8.187, 7.519, 3.458], [5.339, 3.954, 4.144], [0.355, 1.599, 10.008], [10.516, 6.829, 1.176], [9.531, 4.956, 6.646], [10.73, 6.222, 3.926], [10.925, 9.402, 0.898], [9.232, 6.428, 9.831], [1.716, 9.075, 5.411], [1.002, 3.473, 7.941], [11.093, 1.274, 1.373], [10.16, 8.129, 5.569], [2.864, 0.833, 11.419], [2.606, 5.372, 4.602], [5.208, 0.594, 8.868], [5.46, 7.168, 0.288], [0.512, 6.09, 6.387], [2.637, 3.622, 0.139], [8.072, 8.334, 0.472], [6.772, 10.903, 11.504], [4.314, 10.273, 5.021], [5.897, 1.537, 6.49], [9.334, 0.75, 10.635], [2.176, 7.638, 7.875], [6.796, 10.105, 2.791]]}}, "structure_relaxed_by_dft": {"cubic_cell_side_angstrom": 11.474, "positions_angstrom": {"Hf": [[5.42, 11.134, 1.634], [10.287, 2.32, 11.158], [0.419, 8.069, 6.514], [9.093, 6.214, 5.214], [1.304, 1.801, 6.666], [3.789, 7.958, 1.439], [7.742, 11.435, 3.987], [3.947, 4.806, 3.133], [6.54, 11.3, 7.306], [4.96, 2.776, 7.935], [3.105, 0.151, 9.452], [0.713, 4.872, 4.388], [1.722, 8.521, 9.574], [6.107, 5.886, 7.397], [9.952, 7.905, 10.944], [2.447, 10.401, 4.011], [6.984, 7.267, 1.797], [1.663, 3.087, 9.903], [3.691, 2.309, 1.189]], "La": [[7.711, 4.771, 10.435], [2.638, 5.272, 7.071], [4.333, 5.237, 10.618], [8.722, 2.753, 6.685], [10.582, 11.189, 8.751], [10.834, 5.187, 8.655], [9.772, 4.952, 2.087], [11.037, 1.23, 3.768], [7.006, 1.408, 10.332], [5.977, 8.898, 10.18], [10.674, 8.613, 3.137], [4.243, 1.65, 4.675], [6.972, 3.294, 2.699], [8.918, 10.622, 0.769], [1.196, 5.79, 0.449], [6.291, 8.383, 4.868], [3.75, 9.093, 6.955], [1.249, 10.996, 0.92]], "O": [[5.498, 1.521, 0.782], [4.462, 9.707, 0.631], [3.095, 3.0, 2.999], [6.265, 6.526, 9.248], [9.218, 3.336, 9.376], [3.319, 2.278, 9.132], [10.898, 1.112, 6.751], [8.104, 0.624, 8.103], [0.497, 4.341, 2.498], [6.738, 3.943, 7.343], [2.461, 9.059, 2.471], [4.949, 4.037, 1.441], [0.147, 9.14, 8.127], [11.402, 4.046, 10.906], [0.234, 7.251, 10.13], [3.641, 9.607, 9.238], [7.329, 10.471, 5.614], [5.99, 9.427, 7.781], [8.579, 4.595, 4.083], [2.72, 7.64, 11.145], [4.504, 4.786, 8.185], [0.572, 10.704, 3.232], [2.116, 5.133, 9.583], [3.54, 0.3, 2.465], [5.235, 7.418, 2.944], [4.706, 6.974, 6.402], [6.21, 1.055, 3.24], [1.394, 10.422, 10.151], [8.616, 3.049, 0.694], [3.085, 6.077, 1.777], [8.719, 1.668, 4.438], [2.124, 0.247, 7.747], [7.505, 5.45, 1.353], [0.439, 3.097, 5.169], [7.421, 6.825, 6.167], [5.81, 3.357, 9.895], [3.386, 2.828, 6.543], [9.399, 10.729, 3.173], [9.371, 9.541, 9.998], [1.949, 0.762, 4.944], [8.143, 7.426, 3.508], [5.409, 4.002, 4.204], [0.336, 1.53, 9.983], [10.586, 6.86, 1.204], [9.484, 4.952, 6.743], [10.758, 6.229, 3.912], [10.892, 9.412, 0.836], [9.215, 6.338, 9.914], [1.679, 9.035, 5.329], [0.979, 3.407, 7.955], [10.994, 1.282, 1.338], [10.149, 8.104, 5.561], [2.812, 0.979, 11.323], [2.611, 5.357, 4.583], [5.21, 0.562, 8.82], [5.458, 7.181, 0.318], [0.485, 6.037, 6.366], [2.674, 3.675, 0.131], [8.099, 8.293, 0.518], [6.711, 10.848, 11.438], [4.258, 10.342, 5.001], [5.872, 1.529, 6.447], [9.248, 0.716, 10.597], [2.182, 7.591, 7.815], [6.742, 10.011, 2.724]]}}, "run_times": ["melt and quench on the learned potential PET-MAD-S 1.6 (with VASP's single points, to correct its pressure), 4 runs (102 atoms): 7,450 to 8,497 s each on 4 vCPUs (AMD EPYC).", "r²SCAN+rVV10 relaxation in VASP, 6 runs (99 to 102 atoms): 528 to 1,577 s each on 16 vCPUs (AMD EPYC, Intel Xeon).", "r²SCAN response to a field in VASP, 4 runs (99 to 102 atoms): 2,200 to 4,049 s each on 16 vCPUs (AMD EPYC, Intel Xeon).", "r²SCAN+rVV10 force constants in VASP, 4 runs (99 to 102 atoms): 1,281 to 1,768 s each on 16 vCPUs (AMD EPYC).", "r²SCAN+rVV10 elastic constants in VASP, 6 runs (99 to 102 atoms): 1,437 to 4,310 s each on 16 vCPUs (AMD EPYC).", "HSE06 levels in VASP, 4 runs (99 to 102 atoms): 475 to 805 s each on 16 vCPUs (AMD EPYC, Intel Xeon).", "r²SCAN optical spectrum in VASP, 4 runs (99 to 102 atoms): 879 to 1,718 s each on 16 vCPUs (AMD EPYC, Intel Xeon).", "melt and quench on the learned potential PET-MAD-S 1.6, 2 runs (99 atoms): 11,687 to 11,914 s each on 4 vCPUs (AMD EPYC)."]}